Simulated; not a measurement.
{"formula": "CaP2N4", "space_group": "Cc", "property": "piezoelectric response", "method": {"name": "r²SCAN, from the Berry phases and stresses of strained cells, the Born charges and the vibrations at Γ, at 0 K", "program": "dft", "known_error": "In our tests of r²SCAN on three crystals like wurtzite, d₃₃ was 2 to 20% from the measured one, and a soft crystal's coefficients, or those whose electrons' and atoms' parts largely cancel, can be much further off."}, "notes": ["The coefficients are the independent ones of one domain, in Voigt's notation, with x along a and y in the plane of a and b. e is for a held strain, and d for a free crystal. Both change sign in the inverted crystal.", "The remaining notes are on the crystal's structure and ground state.", "The gap in r²SCAN is typically 20 to 30% too narrow, by our tests."], "caution": "The crystal's structure or ground state is in some doubt; see the notes after the results.", "values": {"largest_longitudinal_e_C_per_m2": 1.43, "largest_longitudinal_d_pC_per_N": 15.3, "largest_shear_d_pC_per_N": 27.1, "size_of_hydrostatic_d_pC_per_N": 7.2, "largest_longitudinal_g_mV_m_per_N": 141, "largest_thickness_coupling_k2_percent": 11.1, "largest_shear_thickness_coupling_k2_percent": 21.8, "largest_clamped_film_e31f_C_per_m2": 1.54, "largest_harvesting_figure_GPa": 23.0, "e_C_per_m2": {"e11": 1.21, "e12": -0.17, "e13": -0.26, "e15": -0.29, "e24": -0.64, "e26": -0.11, "e31": -0.8, "e32": -0.33, "e33": 0.47, "e35": 0.2}, "d_pC_per_N": {"d11": 14.0, "d12": -2.1, "d13": -6.9, "d15": -2.2, "d24": -6.3, "d26": -2.7, "d31": -9.8, "d32": -2.9, "d33": 7.5, "d35": 2.9}, "elastic_constants_GPa": {"C11": 160, "C12": 65.5, "C13": 127, "C22": 170, "C23": 93.2, "C33": 266, "C44": 105, "C55": 125, "C66": 61.8, "C15": 2.8, "C25": 36.9, "C35": -3.6, "C46": -8.4}}, "structure": {"cell": {"a": 6.896, "b": 11.502, "c": 5.325, "beta": 129.46}, "sites": [["Ca", "4a", 0, 0.1299, 0], ["P", "4a", 0.0099, 0.4793, 0.1313], ["P", "4a", 0.3095, 0.1853, 0.7864], ["N", "4a", 0.0294, 0.2367, 0.591], ["N", "4a", 0.1848, 0.492, 0.0233], ["N", "4a", 0.2685, 0.0626, 0.9044], ["N", "4a", 0.3978, 0.1561, 0.5649]], "relaxed_in": "r²SCAN", "starting_structure": "a guess, made by putting other elements into another crystal's structure, and relaxing or resizing it with learned potentials"}, "ground_state": {"method": "r²SCAN", "program": "dft", "energy_above_hull_meV_per_atom": 77, "magnetic_order": "none"}, "notes_on_the_results": {"notes": ["The longitudinal e is largest in size along (x, y, z) = (−0.96, 0.00, 0.29), at −1.43 C/m². Of that, +0.52 comes from the electrons with the atoms held, and −1.95 from the atoms' shifts.", "A plate's most nearly longitudinal thickness vibration has a coupling k² of up to 11.1%, with the plate's normal along (x, y, z) = (−1.00, 0.00, 0.06). Along it, the static permittivity with the cell held is 9.4, and the stiffness against stretching is 160 GPa. A shear thickness vibration's k² is up to 21.8%, with the normal along (x, y, z) = (−0.74, 0.00, 0.67). Its motion is along (x, y, z) = (0.75, 0.00, 0.66), with an e of 1.03 C/m² in size and a stiffness at zero field of 39.0 GPa. The static permittivity along that normal is 11.0.", "In a film that its substrate holds in the plane, the transverse coefficient e₃₁,f, which is the charge on its faces for a stretch in the plane, is up to 1.54 C/m² in size, with the film's normal along (x, y, z) = (−0.93, 0.15, 0.33). With that normal, e₃₁,f is +1.54 C/m² for a stretch along (x, y, z) = (0.28, −0.24, 0.93), against +0.54 for one across that. Of the +1.54, −0.51 comes from the electrons with the atoms held, and +2.05 from the atoms' shifts. The harvesting figure e₃₁,f²/ε is up to 23.0 GPa, with the normal along (x, y, z) = (−0.96, 0.00, 0.28), where e₃₁,f is 1.53 C/m² in size and the film's relative permittivity is 11.5.", "In size, the largest longitudinal d is 15.3 pC/N, along (x, y, z) = (−0.98, 0.00, 0.20). The largest voltage coefficient g of a plate with electrodes on its faces, which is d over the free crystal's permittivity, both along its normal, is 141 mV m/N, along (x, y, z) = (−0.99, 0.00, 0.10). The largest shear coefficient of any cut is 27.1 pC/N in size, with the field along (x, y, z) = (−0.68, 0.00, 0.73), and the shear in a plane that contains the field. The hydrostatic coefficient, which is the polarisation that an equal pressure on all sides gives, is 7.2 pC/N in size.", "The remaining notes are on the crystal's structure and ground state.", "The crystal lies 77 meV per atom above another structure of this formula, one from our own calculations in space group Ama2."]}, "run_times": {"this_property": ["r²SCAN DFPT Γ-point phonons, permittivity and Born charges with their ground state (14 atoms, 60 k-points, further k-points of its own for the field's response): 24 s on 16 vCPUs (AMD EPYC).", "r²SCAN single point with Berry-phase polarisation, 9 runs (14 atoms, 5×5×5 k-mesh): 13 to 21 s each on 4 vCPUs (AMD EPYC), summing to 2.4 min.", "Together these used 16 vCPU-minutes."]}}